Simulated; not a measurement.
{"property": "migration barrier of a dopant or an impurity", "host": "ZnO", "host_structure": "wurtzite", "guest": "Ni", "defect": "interstitial Ni", "charge": 2, "unpaired_electrons": 2, "choice_of_charge": "A rough first look in r²SCAN tried the charges +2, +1 and 0. This one was taken as the lowest of those over part of the gap. It needn't be the stable one at a given Fermi level.", "definition": "The highest point of the lowest path that was found on which the guest can travel without end in at least one direction, counted from the defect's lowest form (a form is a relaxed local minimum), at a fixed charge and spin. As for diffusion in equilibrium, the path needn't pass through that form, though a guest that starts there has to get out of it first. The guest may take a host atom's site while that atom stays beside it (within 3.3 Å for the lowest form, unless the path has a lower one, and about 4.7 Å on the way, or 0.3 Å more in the larger cell). It leaves out the energy to form the defect, and any trapping at others.", "method": "Plane-wave PAW DFT in our DFT code, on the host's r²SCAN lattice, with the supercell fixed and all atoms free. Forms were relaxed from many starts and joined by climbing-image elastic bands, in r²SCAN at 420 eV, in 96 sites with one mean-value k-point. The search then went on from its low forms and hops in 300 sites with one mean-value k-point. In all it took 72 relaxations and 67 bands in r²SCAN. r²SCAN's barrier is from single points on the deciding structures, at 520 eV with 2×2×2 k-points. HSE06's adds to each of those the change from r²SCAN to HSE06 in the 96-site cell, where both relaxed the forms and the bands. HSE06 had no search of its own. The number of unpaired electrons was held, and a path on which it changes could be lower. A charged cell has a uniform background, and no correction, which would nearly cancel in a barrier. There is no zero-point, thermal, spin–orbit or added dispersion term.", "known_errors": "Against measured barriers of interstitials, r²SCAN missed 13 in covalent semiconductors, mostly silicon, by 0.11 eV on average (at worst 0.75 too low); 5 of H, Li and He in TiO₂, SnO₂ and In₂O₃ by 0.42 eV on average (at worst 1.15 too low); and 10 loosely measured ones, most in nitrides, by 0.43 eV on average (at worst 1.15 too low). HSE06 did about as well. None was of a halogen or in HfO₂, ZrO₂ or Al₂O₃, and a measured barrier can include trapping or be along a harder direction. The search can miss a lower form or path. A second one, with other random starts and twice the effort, moved 3 of 97 barriers by over 0.1 eV. VASP, on the same structures, came within 0.02 eV of 18 r²SCAN barriers of closed-shell defects in hosts with a gap, on average, and 0.11 at worst.", "migration_barrier_eV": {"r2SCAN": 1.11, "HSE06": 1.19}, "r2SCAN_barrier_is_for_travel": "within the (0 0 1) plane", "directions": {"about": "These are r²SCAN's as relaxed, and those by extent count from form A. Directions and planes are in the conventional cell, and stand for their equivalents, which together may span more dimensions than one path does. All but the lowest had a lighter search, and so are upper bounds.", "r2SCAN_barriers_by_extent_of_travel_eV": {"within the (0 0 1) plane": 1.11, "in all three dimensions": 1.18}}, "path": {"about": "Structures and energies here are r²SCAN's as relaxed, before the final single points, and energies count from form A. A letter stands for all of a form's copies by symmetry, and a hop may be taken either way. Up to five of the lowest forms are listed, with those on the path. Other atoms than those named may lie well off their sites.", "forms": {"A": {"r2SCAN_energy_eV": 0.0, "is": "Ni between the sites. Nearest to the guest are 6 O at 2.06 to 2.21 Å and 3 Zn at 2.38 Å."}, "B": {"r2SCAN_energy_eV": 0.65, "is": "Ni 0.9 Å from a site of Zn, with a displaced Zn atom 2.5 Å from it. Nearest to the guest are 4 O at 1.85 to 2.11 Å."}, "C": {"r2SCAN_energy_eV": 0.67, "is": "Ni 0.3 Å from a site of Zn, with a displaced Zn atom 2.4 Å from it. Nearest to the guest are 4 O at 1.85 to 2.11 Å."}, "D": {"r2SCAN_energy_eV": 0.83, "is": "Ni 0.4 Å from a site of Zn, with a displaced Zn atom 2.7 Å from it. Nearest to the guest are 4 O at 1.90 to 2.06 Å."}, "E": {"r2SCAN_energy_eV": 0.87, "is": "Ni on a site of Zn, with a displaced Zn atom 2.7 Å from it. Nearest to the guest are 4 O at 1.92 to 2.06 Å."}}, "hops": [{"hop": 1, "between": ["A", "B"], "largest_moves": "Ni by 2.0 Å and Zn by 1.6 Å", "r2SCAN_energies_along_it_eV": [0.0, 0.18, 0.6, 0.87, 1.11, 0.82, 0.65], "is_the_highest": true, "its_moments_or_occupations_change_on_the_way": true}], "a_sequence_of_hops_that_repeats": [1, 1], "at_the_highest_saddle": "Nearest to the guest are 2 O at 1.78 to 1.86 Å and 1 O at 2.07 Å.", "in_HSE06": "Its value is from another path than this one, which comes close in r²SCAN."}, "r2SCAN_as_relaxed_by_sites_in_the_supercell_eV": {"96": 1.09, "300": 1.11, "96, for the larger cell's form and saddle": 1.13}, "structures": {"about": "The cells are the host's r²SCAN ones. The atoms are those within 4.5 Å of the guest, in Å from it, as r²SCAN relaxed them. The saddle needn't lie beside the lowest form.", "space_group": "P6_3mc (186)", "conventional_cell_ang": [[3.235, 0.0, 0.0], [-1.618, 2.802, 0.0], [0.0, 0.0, 5.211]], "supercell_ang": [[0.0, 0.0, -15.634], [8.088, -14.008, 0.0], [-8.088, -14.008, 0.0]], "lowest_form": ["Ni 0.00 0.00 0.00", "O 0.00 1.76 1.08", "O 1.53 -0.88 1.08", "O -1.53 -0.88 1.08", "O 1.52 0.88 -1.34", "O 0.00 -1.76 -1.34", "O -1.52 0.88 -1.34", "Zn 1.88 -1.09 -0.98", "Zn 0.00 2.17 -0.98", "Zn -1.88 -1.09 -0.98", "Zn 1.70 0.98 1.89", "Zn -1.71 0.98 1.89", "Zn 0.00 -1.97 1.89", "Zn -3.23 1.87 -0.80", "Zn 0.00 -3.73 -0.80", "Zn 3.23 1.87 -0.80", "Zn 1.62 0.93 -3.40", "Zn 0.00 -1.87 -3.40", "Zn -1.62 0.93 -3.40", "O 3.25 1.88 1.17", "O -3.25 1.88 1.17", "O 0.00 -3.75 1.17", "Zn 0.00 3.73 1.78", "Zn 3.23 -1.86 1.78", "Zn -3.23 -1.86 1.78", "O -3.41 -1.97 -1.52", "O 3.41 -1.97 -1.52", "O 0.00 3.93 -1.52", "O 0.00 -1.87 3.81", "O -1.61 0.93 3.81", "O 1.62 0.93 3.81", "O -1.63 -0.94 -3.97", "O 1.63 -0.94 -3.97", "O 0.00 1.89 -3.97"], "highest_saddle": ["Ni 0.00 0.00 0.00", "O -1.74 0.33 0.18", "O 1.81 0.09 0.40", "O 0.12 -0.66 -1.95", "Zn 0.98 -1.46 1.67", "Zn -1.73 0.29 -1.89", "Zn 1.94 0.22 -1.76", "O 0.26 -2.73 0.45", "Zn -1.54 2.15 1.07", "O 0.16 2.92 0.41", "Zn 1.80 2.08 1.09", "Zn 0.17 -2.65 -1.55", "O 0.23 -0.80 3.24", "Zn 0.15 3.00 -1.58", "Zn -3.15 -0.79 1.04", "O -1.48 2.14 -2.26", "O 1.79 2.08 -2.20", "Zn 3.57 -0.80 1.02", "O -1.46 2.02 3.01", "Zn -1.46 0.17 3.66", "Zn -1.45 -3.57 1.07", "O -3.20 -0.82 -2.28", "O -3.04 -2.63 0.41", "O 1.78 2.04 3.04", "O 3.47 -0.80 -2.21", "Zn 0.14 -0.73 -4.15", "Zn 1.84 0.25 3.81", "O 3.40 -2.65 0.42", "O -3.05 -0.76 2.99", "Zn 1.90 -3.79 1.00", "O -3.12 3.01 0.39", "Zn -3.09 -2.65 -1.57", "O -1.44 -3.54 -2.17"]}, "warnings_in_any_run_including_those_set_aside": {"cutoff_below_recommended": "The cutoff of 420 eV is below the recommended 500 eV.", "changed_orbitals": "An atom's p, d or f electrons moved to other orbitals or atoms between two SCF runs.", "lost_moment": "An atom or the cell lost its initial magnetic moment.", "changed_spin": "The magnetic moment of an atom or the cell changed by 0.4 Bohr magnetons between two SCF runs.", "neb_electronic_states": "The barrier may be based on energies from two different electronic states.", "band_order_not_read": "Two electronic states cross at the path's highest point.", "neb_end_point": "The first end point is at least 0.981 eV higher than another geometry on the same side of the energy maximum, so the barrier from this end point is underestimated."}, "run_times": ["a first look at one charge, with several r²SCAN relaxations side by side, in our DFT code (97 atoms): 446 s on 16 vCPUs (AMD EPYC).", "a stretch of the search, which is many r²SCAN relaxations and elastic bands, in our DFT code, 4 runs (97 atoms): 2,759 to 6,909 s each on 16 vCPUs (AMD EPYC).", "r²SCAN single point, in our DFT code, 4 runs (97 atoms): 15 to 40 s each on 16 vCPUs (AMD EPYC).", "a stretch of the search, which is many r²SCAN relaxations and elastic bands, in our DFT code, 4 runs (301 atoms): 5,652 to 8,152 s each on 32 vCPUs (AMD EPYC).", "r²SCAN single point, at the higher cutoff and on the finer mesh, in our DFT code, 4 runs (301 atoms): 1,008 to 1,549 s each on 16 vCPUs (AMD EPYC).", "r²SCAN single point, at the higher cutoff and on the finer mesh, in our DFT code, 3 runs (301 atoms): 932 to 1,267 s each on 32 vCPUs (AMD EPYC).", "relaxations in r²SCAN and then in HSE06, in our DFT code (97 atoms): 251 s on 16 vCPUs (AMD EPYC).", "elastic bands in r²SCAN and then in HSE06, with their ends' relaxations, in our DFT code, 3 runs (97 atoms): 2,483 to 2,929 s each on 16 vCPUs (AMD EPYC).", "HSE06 single point, in our DFT code (97 atoms): 346 s on 16 vCPUs (AMD EPYC)."]}